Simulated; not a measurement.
{"fragment": "Ru(dmbd)(CO)3", "formula": "RuC9H10O3", "covered_by": "H*, 20 in the cell, or 11.8 a nm²", "abbreviations": {"dmbd": "2,3-dimethylbutadiene, C6H10"}, "face": "Ru(10-15)", "about": "Part of a network of reactions for the thermal atomic layer deposition of Ru on itself. The slab was cut from the crystal at rev-vdW-DF2's lattice (a = 2.711, c = 4.276 Å), and is 7.2 Å thick, with its lowest 50% of atoms held. It has narrow (0001) terraces, between steps of both close-packed sorts. In rev-vdW-DF2's tests of this slab with Cl, CO and an adatom, a finer k-mesh than the energies' moved an energy of adsorption by up to 0.01 eV (0.6%), a wider cell (where the site was the same) by 0.01 eV (0.6%), and more held layers by 0.13 eV (7.0%), where the percentages are of those energies' mean size.", "method": "Plane-wave PAW DFT in our DFT code. rev-vdW-DF2 made the structures and vibrations, from starts that learned potentials proposed, and r²SCAN+rVV10, optB88-vdW and RPBE are single points on those structures. optB88-vdW is close kin to rev-vdW-DF2, so their agreement shows little. RPBE has no dispersion, so it binds large fragments too weakly, to the slab and to each other. A star marks what is adsorbed. Energies are electronic, with no zero-point energy unless they say so. PET-MAD ran with D3 dispersion. The slab is Ru100, with its lowest 50 atoms held, in a cell of 1.69 nm² by 27.5 Å, with a dipole correction. Its k-mesh is 2×2 shifted for structures and 2×2 shifted for energies, which are extrapolated from a Gaussian smearing of 0.2 eV. Each energy had a search for lower electronic states. rev-vdW-DF2's also tested for a magnet, and the other methods have spin only where it found one. In a bond or a structure the slab's atoms are marked (s) and the layer's (l), and z is from the slab's highest atom under the layer alone. Atoms count as bonded within 1.22 times the sum of their covalent radii plus 0.1 Å, and hollows of different stacking aren't told apart. Wavenumbers are with the slab held still, so by the reduced mass the stretch of a bond to one of its atoms is too low, by up to about half where that atom is much the lighter. The layer is held still too, so the stretch of a heavy atom's bond to one of its light atoms can be several times too low. The layer's copies are spectators, and whatever the equation names is added to them. Every structure has that same count, which stay whole on the slab but are arranged anew, and its energy is taken against the layer alone, as its own search arranged it, which needn't be the lowest way. What is added can squeeze the spectators into the rest of a small cell, which can cost more than on a wide face at this coverage. Only a metal atom that is added, bare or in a complex, may bond to spectators, and not if one of its ligands is their like. Any other bond to one counts as another species, and so as another step. Whether such a layer would form, or last at a process's temperature, isn't tested here.", "the_layer_alone_in_rev-vdW-DF2": {"copies_by_their_bonds": {"H to 3 Ru": 10, "H to 2 Ru": 10}}, "known_errors": ["Against 9 binding energies of H, O and small molecules on Ru, Rh and Ir, derived from measurements, the mean absolute error was 0.33 eV (29% of the mean size) in rev-vdW-DF2, 0.49 (43%) in r²SCAN+rVV10, 0.33 (29%) in optB88-vdW and 0.29 (25%) in RPBE. In rev-vdW-DF2, all of them were too strong. RPBE's error is mostly that of NH₃ and two alkanes, which it binds too weakly or not at all. In rev-vdW-DF2, 7 differences between them of over 0.2 eV (0.61 on average) were 25% off, and 100% had the right sign. So rev-vdW-DF2 missed our pass mark (0.2 eV and 25%, with differences under 50% off and 85% right in sign). Trends between faces are barely tested. No measured case had a halogen, a precursor or a large ligand, or was on Mo or a compound.", "In all 26 whole reactions that were checked against tabulated enthalpies (of metal halides, carbonyls and RuO₄), all four methods put the way from the gaseous precursor to the film too far uphill, by a mean 1.6 to 1.9 eV a molecule (47% to 57% of the mean size). Their spread doesn't show this error, and how it's shared among the steps is unknown.", "That check is of clean faces. Among spectators only two values were checked, water's binding among O on Ru and CO's barrier to burning among O on Rh (with 0.44 of a layer, against the measured 0.5), and the mean absolute error was 0.18 eV (20% of the mean size) in rev-vdW-DF2, 0.33 (37%) in r²SCAN+rVV10, 0.18 (21%) in optB88-vdW and 0.27 (30%) in RPBE. These are too few for a pass.", "A lower arrangement may exist. A fragment that is no step's reactant has seldom had such a start.", "Of 161 random states and tops on covered faces, a search twice as long from another seed found one lower by over 0.1 eV for 29 (18%), by 1.12 eV at most, and only a higher one for 25. It found one for 1 of the 2 that had none.", "In 14 random cases with no spin in the narrower cells, VASP's r²SCAN+rVV10 gave the saddles' heights over their two ends within 0.008 eV of this program's on average (1.0% of their mean size), and 0.04 eV at worst."], "search": "The learned potential PET-MAD relaxed 56 starts, and then 64 changes to the lowest. The starts brought the free molecule down onto the layer or into a hole in it, or took its poses from the clean face, so a lower form may lie behind a barrier. One more had DFT's state on the clean face, held while the spectators settled. Some were set aside, as it broke up (6 starts). Another learned potential relaxed the lowest again. DFT relaxed 6 of the proposed structures.", "reaction": "Ru(dmbd)(CO)3(g) → Ru(dmbd)(CO)3*", "its_energy_eV": {"covered": {"rev-vdW-DF2": -2.81, "r²SCAN+rVV10": -3.47, "optB88-vdW": -2.46, "RPBE": 0.52, "range": "3.99 eV, 172% of their mean size (1.01 eV without RPBE)", "signs": "differ, but only by RPBE's"}, "clean": {"rev-vdW-DF2": -4.85, "r²SCAN+rVV10": -5.6, "optB88-vdW": -4.67, "RPBE": -1.89}}, "rise_from_the_clean_face_eV": {"rev-vdW-DF2": 2.04, "r²SCAN+rVV10": 2.13, "optB88-vdW": 2.21, "RPBE": 2.41, "range": "0.37 eV, 17% of their mean size (0.17 eV without RPBE)", "signs": "agree"}, "entrance": "PET-MAD pressed the molecule through the layer onto the slab and lifted it off in several ways, and DFT relaxed only the highest point of the lowest one or two, with the height of its centre held and springs that keep its bonds from stretching far, which can raise it. A point whose layer then moved by over 0.8 Å is passed over, so the easiest way in may be lower. It lay 3.4 Å from the slab, and at -0.41 eV against the free molecule in rev-vdW-DF2. So no clear barrier over the gas was seen, but the potential may hide one further in.", "in_rev-vdW-DF2": {"bonded": "Ru to 5 Ru; C to 2 Ru (×2); C to 1 Ru (×2); O to 1 Ru (×2)", "bonded_on_the_clean_face": "Ru to 5 Ru; C to 2 Ru (×2); C to 1 Ru (×2); O to 1 Ru (×2)", "bonds_to_the_slab_Å": {"Ru1–Ru(s)": [2.69, 2.74, 2.78, 2.79, 2.92], "C2–Ru(s)": [2.25, 2.32], "C5–Ru(s)": [2.22], "C18–Ru(s)": [2.01], "O19–Ru(s)": [2.36], "C22–Ru(s)": [2.15, 2.36], "O23–Ru(s)": [2.24]}, "own_bonds_Å": {"C2–C5": 1.45, "C5–C6": 1.51, "C5–C10": 1.43, "Ru1–C11": 2.25, "C10–C11": 1.44, "C10–C14": 1.5, "Ru1–C18": 2.05, "C18–O19": 1.22, "Ru1–C20": 1.9, "C20–O21": 1.16, "Ru1–C22": 2.0, "C22–O23": 1.23}, "bader_charge_e": -0.92, "bader_charges_e": {"Ru1": 0.52, "C2": -0.24, "C5": -0.09, "C6": 0.02, "C10": -0.03, "C11": -0.12, "C14": 0.01, "C18": 0.58, "O19": -1.1, "C20": 0.93, "O21": -1.11, "C22": 0.51, "O23": -1.09}, "work_function_eV": {"the_layer_alone": 5.53, "with_it": 4.83}, "wavenumbers_cm-1": "50 66 96 100 104 113 139 146 156 168 175 196 218 221 244 257 301 321 336 348 357 380 396 414 423 440 450 465 473 488 505 536 577 674 719 779 886 945 958 973 985 995 1017 1045 1183 1203 1289 1349 1356 1366 1385 1411 1419 1439 1447 1464 1522 1577 1972 2782 2905 2916 2965 3004 3009 3010 3054 3072 3082", "to_the_nearest_spectators_Å": ["H3–H(l) 2.18", "H15–H(l) 2.20", "H8–H(l) 2.55"], "structure_Å": "Ru1 0.00 0.00 0.84; C2 3.33 -1.59 1.74; H3 4.30 -2.12 1.90; H4 2.48 -2.16 2.12; C5 3.45 -0.18 2.07; C6 4.83 0.39 2.32; H7 5.05 0.38 3.41; H8 5.59 -0.22 1.82; H9 4.94 1.42 1.96; C10 2.29 0.52 2.56; C11 1.03 -0.12 2.83; H12 1.05 -1.19 3.03; H13 0.42 0.43 3.55; C14 2.47 1.92 3.08; H15 3.18 2.53 2.50; H16 2.89 1.83 4.10; H17 1.52 2.45 3.16; C18 -0.10 2.03 1.07; O19 -0.59 2.99 1.64; C20 -1.52 -0.16 1.97; O21 -2.32 -0.18 2.81; C22 0.26 -1.96 0.56; O23 0.27 -3.03 1.17; Ru(s) -0.57 1.01 -1.58; Ru(s) 0.74 -1.41 -1.45; Ru(s) -1.87 -1.24 -0.79; Ru(s) 1.46 2.07 -0.20; Ru(s) 2.77 -0.32 -0.04; Ru(s) 4.08 -2.72 -0.15; Ru(s) 0.12 4.41 -0.10; Ru(s) -0.55 -3.71 -0.80; H(l) 4.47 -4.13 1.06; H(l) 3.06 2.89 0.33; H(l) 6.94 0.34 -0.26"}, "doubts": ["Some of these results are doubtful; see the notes after them."], "notes_on_the_results": {"doubts": ["In rev-vdW-DF2 2 of 6 starts of Ru(dmbd)(CO)3* didn't stay as they were. The lowest of those became Ru(dmbd)(CO)2* + CO*, 0.41 eV above the given state, which may be short-lived.", "On PET-MAD 6 of 56 starts of Ru(dmbd)(CO)3* broke up, so it may split where it reaches the slab, as most of those starts put it in a ready hole in the layer. Its state is only the lowest that stayed whole.", "On PET-MAD 18 of 112 starts of Ru(dmbd)(CO)3* on the clean face broke up, so it may split as it lands. Its state is only the lowest that stayed whole."]}, "run_times": ["a search for a fragment's layers with the learned potential PET-MAD (140 atoms): 1,670 s on 16 vCPUs (AMD EPYC).", "anneals by molecular dynamics, and relaxations with a learned potential, and not DFT (120 atoms): 63 s on one shared H100.", "relaxations with a learned potential, and not DFT, 2 runs (120 to 143 atoms): 1 to 2 s each on one shared H100.", "rev-vdW-DF2 relaxation of a slab in our DFT code, 10 runs (120 to 143 atoms): 158 to 1,944 s each on 16 vCPUs (AMD EPYC, Intel Xeon).", "rev-vdW-DF2 single point on a slab in our DFT code, with a search for lower electronic states, 7 runs (120 to 143 atoms): 84 to 1,066 s each on 16 vCPUs (AMD EPYC, Intel Xeon).", "a search for a fragment's poses with the learned potential PET-MAD (123 atoms): 3,363 s on 16 vCPUs (Intel Xeon).", "a search for a fragment's poses among spectators with the learned potential PET-MAD (143 atoms): 2,084 s on 16 vCPUs (Intel Xeon).", "a search for spectators' places around a held fragment with the learned potential PET-MAD (143 atoms): 172 s on 16 vCPUs (Intel Xeon).", "r²SCAN+rVV10 single point on a slab in our DFT code, with a search for lower electronic states, 4 runs (120 to 143 atoms): 261 to 457 s each on 16 vCPUs (AMD EPYC).", "optB88-vdW single point on a slab in our DFT code, with a search for lower electronic states, 4 runs (120 to 143 atoms): 77 to 339 s each on 16 vCPUs (AMD EPYC, Intel Xeon).", "RPBE single point on a slab in our DFT code, with a search for lower electronic states, 4 runs (120 to 143 atoms): 51 to 109 s each on 16 vCPUs (AMD EPYC, Intel Xeon).", "rev-vdW-DF2 force constants of an adsorbate by finite differences in our DFT code, 4 runs (143 atoms): 1,608 to 3,335 s each on 16 vCPUs (AMD EPYC, Intel Xeon).", "rev-vdW-DF2 relaxation with a molecule's height held in our DFT code, with the learned potential PET-MAD choosing the steps, 2 runs (143 atoms): 587 to 909 s each on 16 vCPUs (AMD EPYC)."]}